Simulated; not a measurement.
{"formula": "Ta2CoNiIr2Zn2", "space_group": "P-4m2", "property": "altermagnetism and spin splitting", "method": {"name": "r²SCAN", "program": "dft", "known_error": "Its classing of a given order agreed with a second analysis for all 137 antiferromagnets in our tests, so it is as sure as the calculated order and structure."}, "notes": ["In the calculated order, spins are opposed in all of the Co–Co pairs at 4.30 Å and in none at 6.09 Å. The real crystal's pattern can be another.", "The values leave out spin–orbit coupling.", "The remaining notes are on the crystal's structure and ground state.", "r²SCAN puts the magnetic metals Cr, Fe and Co too low in energy beside many of their compounds, so one that has been made can seem unstable, most of all where that element is among its competing phases.", "r²SCAN can give a metal moments that are too large, or that the real one lacks, and can choose the wrong order."], "structure": {"cell": {"a": 4.303, "c": 6.089}, "sites": [["Ta", "2g", 0, 0.5, 0.2497], ["Co", "1a", 0, 0, 0], ["Ni", "1c", 0.5, 0.5, 0.5], ["Ir", "1b", 0.5, 0.5, 0], ["Ir", "1d", 0, 0, 0.5], ["Zn", "2g", 0, 0.5, 0.7501]], "relaxed_in": "r²SCAN", "starting_structure": "a calculated one from the Open Quantum Materials Database"}, "values": {"is_altermagnet": false, "largest_spin_moment_within_a_sphere_μB": 1.58}, "ground_state": {"method": "r²SCAN", "program": "dft", "energy_above_hull_meV_per_atom": 19, "magnetic_order": "antiferromagnetic"}, "notes_on_the_results": {"notes": ["It isn't an altermagnet, since a translation takes one spin's atoms to the other's, which makes the two spins' bands the same at every k-point. None of the orders that were searched is one."]}}